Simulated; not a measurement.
{"formula": "Cs4CuSb2Cl12", "space_group": "C2/m", "property": "magnetic ground state among collinear orders", "method": {"name": "r²SCAN+rVV10", "program": "dft", "known_error": "On insulators without a U in our tests, it told rightly whether a magnet has a net moment or is an antiferromagnet in 124 of 135, missed measured ordered moments by 0.4 μB on average, and gave an order to 9 of 22 that really have none. Its competing phases and elements may have used any of our builds. Put on one zero, their energies agreed within 0.13 meV per atom in nine of ten, but about one magnetic run in fifty ended in another state."}, "notes": ["The moments are spins alone, and a site's is that within a sphere whose radius is about 0.4 of its atom's shortest bond.", "A label such as Cl3 counts that element's sites, in the structure's order.", "The values with spin–orbit coupling rest on a further run, with no atom moved and the spins started along c. All the others leave it out.", "Without a U, the gap in r²SCAN+rVV10 of a compound with moments on an open d shell can be several times too narrow."], "caution": "Some of these results are doubtful; see the notes after them.", "structure": {"cell": {"a": 12.934, "b": 7.278, "c": 12.915, "beta": 111.75}, "sites": [["Cs", "4i", 0.1232, 0, 0.3727], ["Cs", "4i", 0.3744, 0, 0.1229], ["Cu", "2a", 0, 0, 0], ["Sb", "4i", 0.2507, 0, 0.7448], ["Cl", "4i", 0.1267, 0, 0.8695], ["Cl", "4i", 0.3701, 0, 0.6241], ["Cl", "8j", 0.1128, 0.2255, 0.113], ["Cl", "8j", 0.1302, 0.2422, 0.6274]], "relaxed_in": "r²SCAN+rVV10", "starting_structure": "a calculated one from the Materials Project"}, "values": {"magnetic_order": "antiferromagnetic", "kind_of_order_is_decided_in_this_method": true, "net_moment_μB_per_formula_unit": 0.0, "site_moments_μB": {"Cu": [0.42, -0.42], "Cl3": [0.05, -0.05]}, "with_spin_orbit": {"sizes_of_spin_moments_μB": {"Cu": 0.42}}, "without_it_on_the_same_k_points": {"sizes_of_spin_moments_μB": {"Cu": 0.42}}, "list_of_orders": [{"order": "the ground state's order (spins opposed in all of the Cu–Cu pairs at 7.29 Å, half at 7.43 Å and half at 12.67 Å)", "energy_meV_per_magnetic_atom": -62}, {"order": "spins opposed in none of the Cu–Cu pairs at 7.29 Å, none at 7.43 Å and all at 12.67 Å", "energy_meV_per_magnetic_atom": -0.6}, {"order": "parallel spins", "energy_meV_per_magnetic_atom": 0}, {"order": "spins opposed in none of the Cu–Cu pairs at 7.29 Å, all at 7.43 Å and all at 12.67 Å", "energy_meV_per_magnetic_atom": 0.9}]}, "ground_state": {"method": "r²SCAN+rVV10", "program": "dft", "energy_above_hull_meV_per_atom": 0}, "notes_on_the_results": {"notes": ["By their coarse meshes of k-points, the list's energies can be several meV off.", "Spins are opposed in all of the Cu–Cu pairs at 7.28 Å and in half at 7.42 Å. The spins form alternating (1 1 −1) layers, 6.0 Å apart.", "This is the lowest state found from six collinear starts. The list's distances and energies, per Cu, are from rougher runs with fewer k-points, on the structure relaxed from parallel spins. With the two compared states relaxed and with the full k-points, this state lies 67 meV per Cu below parallel spins. The list leaves out further states, from +2.2 up. In the list, the states at −0.6, 0 and +0.9 are metals."]}}